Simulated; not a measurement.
{"material": "amorphous Dy₀.₇Si₀.₃O₁.₆₅ on 4H-SiC", "family": "amorphous insulators on GaN and silicon carbide", "design": {"channel": "4H-SiC", "host": "Dy", "guest": "Si", "share": 0.3, "nitrogen": 0}, "what": "one periodic stack of amorphous Dy₀.₇Si₀.₃O₁.₆₅ and 4H-SiC(0001), with two interfaces", "formula": "Dy26C120H24O73Si131", "method": "Quenched from the melt with the learned potential PET-MAD, and partly relaxed in r²SCAN (our DFT code) with the channel's inner planes held. The barriers use this stack's line-up, HSE06 edges for the channel, and dielectric-dependent PBE0 edges for the vibrating glass. The channel is two mirrored halves, whose backs are capped with hydrogen and face each other across a gap.", "check_against_measurements": {"summary": "Barriers for holes were compared with 18 photoemission values from three groups, mostly of simple oxides on GaN. A change of insulator within one group's values was 0.63 eV off, against 1.03 eV for predicting no change, but among the metal oxides alone it was hardly better than predicting no change. Barriers for electrons failed the same check (1.6 eV off, no better than no change), and oxynitrides, the interface's own dipole and the other properties are unchecked.", "properties": {"barrier for holes": {"bar": "missed, with an error in a change of 0.63 eV, where 0.5 was allowed and predicting no change gives 1.03", "least_change_taken_as_resolved": "0.65 eV"}}, "failed": {"barrier for electrons": "an error in a change of 1.63 eV, against a bar of 0.50 and 1.60 for predicting no change"}}, "known_limit": "Against 12 measured cases on GaN and SiC, ten of this method's conduction edges were within about 0.8 eV, as often high as low. MgO's was about 3 eV too low, and that of an oxide of Al and Ti 1.5 eV too high. So a change in the barrier for electrons between insulators was no better than predicting none. Where our DFT code holds a lanthanide's 4f shell in the core, it uses pslibrary's PAW files with an added f projector. That projector was set by agreement with VASP, so a repeat in VASP isn't wholly independent.", "caveats": ["The learned potential treated Dy as Y. DFT has Dy with its 4f shell in the core, so the edges leave out any 4f levels.", "By our own rule, a cell is partly crystallised if its cations' strongest Bragg peak is over half a perfect crystal's. Glassy ones have 0.15 to 0.4 of it, and some lie between.", "The hybrid's gaps of these glasses can miss those of real films by about 2 eV either way. Silica's is 9.9 eV against a measured 8.9 (Afanas'ev and Stesmans, 2000), and MgO's barriers on GaN are 2.3 eV for holes and 0.1 for electrons, against a measured 1.2 and 2.8 (Supardan and colleagues, 2019)."], "quench_ps": 13.8, "partly_crystallised": false, "strongest_bragg_peak_of_the_cations": 0.276, "barriers_ev": {"electrons": 1.568, "holes": 1.797}, "r2scan_gap_at_one_k_point_ev": 1.664, "largest_force_left_ev_angstrom": 0.06, "structure_from_learned_potential": {"lattice_angstrom": [[9.228, 5.328, 0.0], [-9.228, 5.328, 0.0], [0.0, 0.0, 45.697]], "sites_fractional": [["Si", 0.0017, 0.5011, 0.5982], ["Si", 0.1664, 0.8355, 0.5984], ["Si", 0.0003, 0.0009, 0.6024], ["Si", 0.1687, 0.335, 0.6004], ["Si", 0.3329, 0.669, 0.5997], ["Si", 0.3353, 0.1701, 0.599], ["Si", 0.4996, 0.5024, 0.5987], ["Si", 0.6663, 0.8354, 0.6018], ["Si", 0.5005, 0.0029, 0.6025], ["Si", 0.6676, 0.3373, 0.5988], ["Si", 0.8344, 0.6701, 0.5998], ["Si", 0.8299, 0.1697, 0.6004], ["C", 0.1678, 0.6693, 0.5852], ["C", 0.3352, 0.0034, 0.5866], ["C", 0.167, 0.1666, 0.587], ["C", 0.3339, 0.5025, 0.586], ["C", 0.5008, 0.8367, 0.5872], ["C", 0.5002, 0.336, 0.5854], ["C", 0.6662, 0.6692, 0.5865], ["C", 0.8336, 0.0019, 0.5879], ["C", 0.6642, 0.1687, 0.5863], ["C", 0.8337, 0.5021, 0.5859], ["C", 0.9999, 0.8365, 0.586], ["C", 0.0002, 0.3326, 0.5859], ["Si", 0.167, 0.6671, 0.5443], ["Si", 0.3341, 0.0008, 0.5448], ["Si", 0.1662, 0.1661, 0.5451], ["Si", 0.3334, 0.5005, 0.5446], ["Si", 0.5005, 0.8343, 0.5453], ["Si", 0.4998, 0.3336, 0.5441], ["Si", 0.6664, 0.6675, 0.5449], ["Si", 0.8335, 0.0002, 0.5456], ["Si", 0.666, 0.1667, 0.5449], ["Si", 0.8332, 0.5002, 0.5445], ["Si", 0.9998, 0.8342, 0.5448], ["Si", 0.9999, 0.3327, 0.5447], ["C", 0.1667, 0.5, 0.5309], ["C", 0.3333, 0.8333, 0.5309], ["C", 0.1667, 1.0, 0.5309], ["C", 0.3333, 0.3333, 0.5309], ["C", 0.5, 0.6667, 0.5309], ["C", 0.5, 0.1667, 0.5309], ["C", 0.6667, 0.5, 0.5309], ["C", 0.8333, 0.8333, 0.5309], ["C", 0.6667, 1.0, 0.5309], ["C", 0.8333, 0.3333, 0.5309], ["C", 0.0, 0.6667, 0.5309], ["C", 0.0, 0.1667, 0.5309], ["Si", 0.1667, 0.5, 0.4895], ["Si", 0.3333, 0.8333, 0.4895], ["Si", 0.1667, 1.0, 0.4895], ["Si", 0.3333, 0.3333, 0.4895], ["Si", 0.5, 0.6667, 0.4895], ["Si", 0.5, 0.1667, 0.4895], ["Si", 0.6667, 0.5, 0.4895], ["Si", 0.8333, 0.8333, 0.4895], ["Si", 0.6667, 1.0, 0.4895], ["Si", 0.8333, 0.3333, 0.4895], ["Si", 0.0, 0.6667, 0.4895], ["Si", 0.0, 0.1667, 0.4895], ["C", 0.1667, 0.6667, 0.4757], ["C", 0.3333, 0.0, 0.4757], ["C", 0.1667, 0.1667, 0.4757], ["C", 0.3333, 0.5, 0.4757], ["C", 0.5, 0.8333, 0.4757], ["C", 0.5, 0.3333, 0.4757], ["C", 0.6667, 0.6667, 0.4757], ["C", 0.8333, 0.0, 0.4757], ["C", 0.6667, 0.1667, 0.4757], ["C", 0.8333, 0.5, 0.4757], ["C", 0.0, 0.8333, 0.4757], ["C", 0.0, 0.3333, 0.4757], ["Si", 0.1667, 0.6667, 0.4344], ["Si", 0.3333, 0.0, 0.4344], ["Si", 0.1667, 0.1667, 0.4344], ["Si", 0.3333, 0.5, 0.4344], ["Si", 0.5, 0.8333, 0.4344], ["Si", 0.5, 0.3333, 0.4344], ["Si", 0.6667, 0.6667, 0.4344], ["Si", 0.8333, 0.0, 0.4344], ["Si", 0.6667, 0.1667, 0.4344], ["Si", 0.8333, 0.5, 0.4344], ["Si", 0.0, 0.8333, 0.4344], ["Si", 0.0, 0.3333, 0.4344], ["C", 1.0, 0.5, 0.4207], ["C", 0.1667, 0.8333, 0.4207], ["C", 0.0, 0.0, 0.4207], ["C", 0.1667, 0.3333, 0.4207], ["C", 0.3333, 0.6667, 0.4207], ["C", 0.3333, 0.1667, 0.4207], ["C", 0.5, 0.5, 0.4207], ["C", 0.6667, 0.8333, 0.4207], ["C", 0.5, 1.0, 0.4207], ["C", 0.6667, 0.3333, 0.4207], ["C", 0.8333, 0.6667, 0.4207], ["C", 0.8333, 0.1667, 0.4207], ["Si", 1.0, 0.5, 0.3793], ["Si", 0.1667, 0.8333, 0.3793], ["Si", 0.0, 0.0, 0.3793], ["Si", 0.1667, 0.3333, 0.3793], ["Si", 0.3333, 0.6667, 0.3793], ["Si", 0.3333, 0.1667, 0.3793], ["Si", 0.5, 0.5, 0.3793], ["Si", 0.6667, 0.8333, 0.3793], ["Si", 0.5, 1.0, 0.3793], ["Si", 0.6667, 0.3333, 0.3793], ["Si", 0.8333, 0.6667, 0.3793], ["Si", 0.8333, 0.1667, 0.3793], ["C", 0.1667, 0.6667, 0.3655], ["C", 0.3333, 0.0, 0.3655], ["C", 0.1667, 0.1667, 0.3655], ["C", 0.3333, 0.5, 0.3655], ["C", 0.5, 0.8333, 0.3655], ["C", 0.5, 0.3333, 0.3655], ["C", 0.6667, 0.6667, 0.3655], ["C", 0.8333, 0.0, 0.3655], ["C", 0.6667, 0.1667, 0.3655], ["C", 0.8333, 0.5, 0.3655], ["C", 0.0, 0.8333, 0.3655], ["C", 0.0, 0.3333, 0.3655], ["H", 0.1667, 0.6667, 0.3421], ["H", 0.3333, 0.0, 0.3421], ["H", 0.1667, 0.1667, 0.3421], ["H", 0.3333, 0.5, 0.3421], ["H", 0.5, 0.8333, 0.3421], ["H", 0.5, 0.3333, 0.3421], ["H", 0.6667, 0.6667, 0.3421], ["H", 0.8333, 0.0, 0.3421], ["H", 0.6667, 0.1667, 0.3421], ["H", 0.8333, 0.5, 0.3421], ["H", 0.0, 0.8333, 0.3421], ["H", 0.0, 0.3333, 0.3421], ["Si", 0.9965, 0.4997, 0.0001], ["Si", 0.1666, 0.8409, 0.9997], ["Si", 0.0006, 0.0031, 0.0005], ["Si", 0.1691, 0.3374, 0.9995], ["Si", 0.3352, 0.6711, 0.0075], ["Si", 0.3294, 0.1665, 0.0007], ["Si", 0.5036, 0.5075, 0.9981], ["Si", 0.671, 0.8427, 0.9987], ["Si", 0.5004, 0.0072, 0.0003], ["Si", 0.6672, 0.3365, 0.9985], ["Si", 0.8323, 0.6699, 0.9981], ["Si", 0.8422, 0.1745, 0.0006], ["C", 0.1666, 0.6714, 0.0123], ["C", 0.3325, 0.0029, 0.0144], ["C", 0.1665, 0.17, 0.0142], ["C", 0.3367, 0.5042, 0.0136], ["C", 0.5022, 0.8387, 0.0136], ["C", 0.4983, 0.3362, 0.0121], ["C", 0.6673, 0.6726, 0.0126], ["C", 0.8358, 0.0042, 0.0139], ["C", 0.6706, 0.1718, 0.0135], ["C", 0.8318, 0.5033, 0.0133], ["C", 0.9989, 0.8347, 0.0137], ["C", 0.0054, 0.3398, 0.0147], ["Si", 0.1659, 0.6676, 0.0555], ["Si", 0.333, 0.001, 0.0554], ["Si", 0.1662, 0.1669, 0.0553], ["Si", 0.3342, 0.5, 0.0557], ["Si", 0.5013, 0.8347, 0.0558], ["Si", 0.5001, 0.3339, 0.0544], ["Si", 0.6672, 0.6677, 0.0544], ["Si", 0.834, 0.0004, 0.0551], ["Si", 0.6677, 0.1684, 0.0548], ["Si", 0.8323, 0.5, 0.0546], ["Si", 0.9994, 0.8334, 0.0549], ["Si", 0.0004, 0.3339, 0.0553], ["C", 0.1667, 0.5, 0.0688], ["C", 0.3333, 0.8333, 0.0688], ["C", 0.1667, 1.0, 0.0688], ["C", 0.3333, 0.3333, 0.0688], ["C", 0.5, 0.6667, 0.0688], ["C", 0.5, 0.1667, 0.0688], ["C", 0.6667, 0.5, 0.0688], ["C", 0.8333, 0.8333, 0.0688], ["C", 0.6667, 1.0, 0.0688], ["C", 0.8333, 0.3333, 0.0688], ["C", 0.0, 0.6667, 0.0688], ["C", 0.0, 0.1667, 0.0688], ["Si", 0.1667, 0.5, 0.1102], ["Si", 0.3333, 0.8333, 0.1102], ["Si", 0.1667, 1.0, 0.1102], ["Si", 0.3333, 0.3333, 0.1102], ["Si", 0.5, 0.6667, 0.1102], ["Si", 0.5, 0.1667, 0.1102], ["Si", 0.6667, 0.5, 0.1102], ["Si", 0.8333, 0.8333, 0.1102], ["Si", 0.6667, 1.0, 0.1102], ["Si", 0.8333, 0.3333, 0.1102], ["Si", 0.0, 0.6667, 0.1102], ["Si", 0.0, 0.1667, 0.1102], ["C", 0.1667, 0.6667, 0.124], ["C", 0.3333, 0.0, 0.124], ["C", 0.1667, 0.1667, 0.124], ["C", 0.3333, 0.5, 0.124], ["C", 0.5, 0.8333, 0.124], ["C", 0.5, 0.3333, 0.124], ["C", 0.6667, 0.6667, 0.124], ["C", 0.8333, 0.0, 0.124], ["C", 0.6667, 0.1667, 0.124], ["C", 0.8333, 0.5, 0.124], ["C", 0.0, 0.8333, 0.124], ["C", 0.0, 0.3333, 0.124], ["Si", 0.1667, 0.6667, 0.1653], ["Si", 0.3333, 0.0, 0.1653], ["Si", 0.1667, 0.1667, 0.1653], ["Si", 0.3333, 0.5, 0.1653], ["Si", 0.5, 0.8333, 0.1653], ["Si", 0.5, 0.3333, 0.1653], ["Si", 0.6667, 0.6667, 0.1653], ["Si", 0.8333, 0.0, 0.1653], ["Si", 0.6667, 0.1667, 0.1653], ["Si", 0.8333, 0.5, 0.1653], ["Si", 0.0, 0.8333, 0.1653], ["Si", 0.0, 0.3333, 0.1653], ["C", 1.0, 0.5, 0.179], ["C", 0.1667, 0.8333, 0.179], ["C", 0.0, 0.0, 0.179], ["C", 0.1667, 0.3333, 0.179], ["C", 0.3333, 0.6667, 0.179], ["C", 0.3333, 0.1667, 0.179], ["C", 0.5, 0.5, 0.179], ["C", 0.6667, 0.8333, 0.179], ["C", 0.5, 1.0, 0.179], ["C", 0.6667, 0.3333, 0.179], ["C", 0.8333, 0.6667, 0.179], ["C", 0.8333, 0.1667, 0.179], ["Si", 1.0, 0.5, 0.2204], ["Si", 0.1667, 0.8333, 0.2204], ["Si", 0.0, 0.0, 0.2204], ["Si", 0.1667, 0.3333, 0.2204], ["Si", 0.3333, 0.6667, 0.2204], ["Si", 0.3333, 0.1667, 0.2204], ["Si", 0.5, 0.5, 0.2204], ["Si", 0.6667, 0.8333, 0.2204], ["Si", 0.5, 1.0, 0.2204], ["Si", 0.6667, 0.3333, 0.2204], ["Si", 0.8333, 0.6667, 0.2204], ["Si", 0.8333, 0.1667, 0.2204], ["C", 0.1667, 0.6667, 0.2342], ["C", 0.3333, 0.0, 0.2342], ["C", 0.1667, 0.1667, 0.2342], ["C", 0.3333, 0.5, 0.2342], ["C", 0.5, 0.8333, 0.2342], ["C", 0.5, 0.3333, 0.2342], ["C", 0.6667, 0.6667, 0.2342], ["C", 0.8333, 0.0, 0.2342], ["C", 0.6667, 0.1667, 0.2342], ["C", 0.8333, 0.5, 0.2342], ["C", 0.0, 0.8333, 0.2342], ["C", 0.0, 0.3333, 0.2342], ["H", 0.1667, 0.6667, 0.2576], ["H", 0.3333, 0.0, 0.2576], ["H", 0.1667, 0.1667, 0.2576], ["H", 0.3333, 0.5, 0.2576], ["H", 0.5, 0.8333, 0.2576], ["H", 0.5, 0.3333, 0.2576], ["H", 0.6667, 0.6667, 0.2576], ["H", 0.8333, 0.0, 0.2576], ["H", 0.6667, 0.1667, 0.2576], ["H", 0.8333, 0.5, 0.2576], ["H", 0.0, 0.8333, 0.2576], ["H", 0.0, 0.3333, 0.2576], ["Si", 0.1561, 0.9994, 0.9493], ["Si", 0.3063, 0.1523, 0.7356], ["O", 0.6495, 0.3475, 0.6357], ["O", 0.0071, 0.998, 0.6385], ["Dy", 0.0393, 0.3575, 0.9335], ["O", 0.4961, 0.4837, 0.6359], ["O", 0.4583, 0.8978, 0.8568], ["O", 0.5019, 0.7941, 0.7959], ["Dy", 0.8581, 0.5228, 0.9302], ["Dy", 0.1585, 0.6739, 0.6634], ["Si", 0.0797, 0.6201, 0.8767], ["O", 0.7266, 0.0221, 0.8864], ["Si", 0.2882, 0.7733, 0.72], ["Dy", 0.2763, 0.7038, 0.7847], ["Dy", 0.9761, 0.4446, 0.7312], ["O", 0.6272, 0.3438, 0.7604], ["O", 0.9574, 0.5112, 0.6871], ["O", 0.657, 0.5081, 0.9097], ["Si", 0.501, 0.341, 0.6495], ["O", 0.7086, 0.1892, 0.8321], ["O", 0.3572, 0.1912, 0.637], ["O", 0.6739, 0.8633, 0.9635], ["O", 0.5261, 0.7698, 0.9037], ["O", 0.5193, 0.4552, 0.8472], ["Dy", 0.6618, 0.0883, 0.6742], ["O", 0.0023, 0.2216, 0.8963], ["O", 0.8973, 0.4536, 0.7803], ["O", 0.7111, 0.5408, 0.8018], ["O", 0.1516, 0.0066, 0.9144], ["O", 0.497, 0.0099, 0.9657], ["O", 0.6604, 0.339, 0.9626], ["O", 0.9919, 0.2794, 0.7577], ["Dy", 0.9593, 0.0101, 0.8844], ["O", 0.0069, 0.5022, 0.6335], ["O", 0.9022, 0.5249, 0.8689], ["O", 0.6112, 0.8889, 0.6955], ["O", 0.5039, 0.01, 0.638], ["O", 0.5032, 0.5123, 0.9622], ["O", 0.0145, 0.3203, 0.8333], ["Dy", 0.5611, 0.4895, 0.729], ["Si", 0.1828, 0.439, 0.8392], ["Dy", 0.5333, 0.6039, 0.8053], ["Dy", 0.5331, 0.9938, 0.814], ["O", 0.4905, 0.0062, 0.9058], ["O", 0.1752, 0.5671, 0.8575], ["O", 0.6537, 0.6499, 0.6922], ["Si", 0.7705, 0.4917, 0.7751], ["O", 0.0775, 0.5683, 0.9104], ["O", 0.3089, 0.667, 0.6972], ["O", 0.3279, 0.6654, 0.6356], ["Si", 0.3766, 0.3094, 0.8585], ["O", 0.142, 0.682, 0.7418], ["O", 0.3904, 0.2523, 0.891], ["Dy", 0.1729, 0.0038, 0.8063], ["O", 0.1636, 0.862, 0.9638], ["O", 0.1846, 0.0376, 0.7586], ["O", 0.813, 0.5885, 0.7441], ["Dy", 0.8682, 0.2349, 0.7961], ["O", 0.2531, 0.8699, 0.6975], ["Dy", 0.0431, 0.1766, 0.725], ["Dy", 0.0119, 0.3278, 0.6626], ["O", 0.6404, 0.103, 0.7679], ["O", 0.3259, 0.1552, 0.8404], ["O", 0.8654, 0.932, 0.7308], ["O", 0.2095, 0.118, 0.7058], ["O", 0.7285, 0.7663, 0.8312], ["O", 0.4409, 0.1212, 0.733], ["Dy", 0.7954, 0.5638, 0.6741], ["O", 0.6627, 0.8298, 0.6378], ["O", 0.7988, 0.9913, 0.7953], ["O", 0.1758, 0.3363, 0.6356], ["O", 0.8024, 0.3017, 0.9164], ["O", 0.5371, 0.3622, 0.6835], ["Dy", 0.3175, 0.0008, 0.8802], ["O", 0.834, 0.6734, 0.635], ["O", 0.1078, 0.3802, 0.7052], ["O", 0.9477, 0.8491, 0.7902], ["Dy", 0.6604, 0.708, 0.9296], ["O", 0.8169, 0.178, 0.6358], ["Si", 0.5477, 0.9096, 0.8862], ["O", 0.8242, 0.7855, 0.8947], ["Dy", 0.8243, 0.8925, 0.6776], ["O", 0.1847, 0.347, 0.9647], ["O", 0.9923, 0.4977, 0.9651], ["O", 0.8259, 0.6694, 0.9625], ["Dy", 0.7452, 0.6043, 0.8623], ["O", 0.281, 0.5176, 0.8103], ["Dy", 0.6764, 0.0817, 0.937], ["Si", 0.6088, 0.1968, 0.7439], ["O", 0.9904, 0.9969, 0.8365], ["O", 0.7175, 0.2397, 0.7163], ["Dy", 0.4859, 0.3336, 0.9343], ["O", 0.0192, 0.0047, 0.9643], ["O", 0.2928, 0.8933, 0.8048], ["O", 0.8651, 0.1848, 0.9655], ["O", 0.5687, 0.6472, 0.7581], ["Dy", 0.6423, 0.8773, 0.7497], ["Dy", 0.9837, 0.8229, 0.7392], ["Dy", 0.1763, 0.9898, 0.6671], ["O", 0.3065, 0.1455, 0.9637], ["Dy", 0.8446, 0.266, 0.8704], ["O", 0.8899, 0.1196, 0.6865], ["Dy", 0.4871, 0.6836, 0.6694], ["Si", 0.8587, 0.8981, 0.8126], ["O", 0.4114, 0.8335, 0.7447], ["O", 0.9705, 0.8056, 0.6894], ["O", 0.2496, 0.3528, 0.8571], ["O", 0.3511, 0.3149, 0.7446], ["O", 0.1366, 0.7899, 0.8719], ["O", 0.1718, 0.8396, 0.6342]]}, "structure_after_r2scan": {"lattice_angstrom": [[9.228, 5.328, 0.0], [-9.228, 5.328, 0.0], [0.0, 0.0, 45.697]], "sites_fractional": [["Si", 0.9978, 0.4974, 0.5986], ["Si", 0.166, 0.8299, 0.5986], ["Si", 0.0025, 0.997, 0.6024], ["Si", 0.1671, 0.3324, 0.6003], ["Si", 0.3331, 0.665, 0.5999], ["Si", 0.3327, 0.1651, 0.5982], ["Si", 0.4977, 0.4968, 0.5983], ["Si", 0.6646, 0.8318, 0.6019], ["Si", 0.4988, 0.9993, 0.6023], ["Si", 0.6662, 0.3335, 0.5979], ["Si", 0.8329, 0.6682, 0.5997], ["Si", 0.8286, 0.1652, 0.6002], ["C", 0.1665, 0.6641, 0.5855], ["C", 0.3333, 0.999, 0.5864], ["C", 0.1659, 0.1645, 0.5867], ["C", 0.3332, 0.4989, 0.5859], ["C", 0.5, 0.8336, 0.5871], ["C", 0.4986, 0.3316, 0.5849], ["C", 0.6641, 0.6657, 0.5866], ["C", 0.8338, 0.9981, 0.5882], ["C", 0.6636, 0.1656, 0.5861], ["C", 0.8319, 0.5002, 0.5857], ["C", 0.0001, 0.8326, 0.586], ["C", 0.9984, 0.3302, 0.5861], ["Si", 0.1668, 0.6661, 0.5445], ["Si", 0.3336, 0.9998, 0.5448], ["Si", 0.1658, 0.1656, 0.545], ["Si", 0.3333, 0.5, 0.5446], ["Si", 0.5003, 0.8337, 0.5454], ["Si", 0.4995, 0.3329, 0.5439], ["Si", 0.6659, 0.6669, 0.5449], ["Si", 0.8336, 0.9993, 0.5458], ["Si", 0.6659, 0.1661, 0.5448], ["Si", 0.8331, 0.5001, 0.5445], ["Si", 0.9999, 0.8335, 0.5448], ["Si", 0.9996, 0.3324, 0.5449], ["C", 0.1667, 0.5, 0.5309], ["C", 0.3333, 0.8333, 0.5309], ["C", 0.1667, 1.0, 0.5309], ["C", 0.3333, 0.3333, 0.5309], ["C", 0.5, 0.6667, 0.5309], ["C", 0.5, 0.1667, 0.5309], ["C", 0.6667, 0.5, 0.5309], ["C", 0.8333, 0.8333, 0.5309], ["C", 0.6667, 1.0, 0.5309], ["C", 0.8333, 0.3333, 0.5309], ["C", 0.0, 0.6667, 0.5309], ["C", 0.0, 0.1667, 0.5309], ["Si", 0.1667, 0.5, 0.4895], ["Si", 0.3333, 0.8333, 0.4895], ["Si", 0.1667, 1.0, 0.4895], ["Si", 0.3333, 0.3333, 0.4895], ["Si", 0.5, 0.6667, 0.4895], ["Si", 0.5, 0.1667, 0.4895], ["Si", 0.6667, 0.5, 0.4895], ["Si", 0.8333, 0.8333, 0.4895], ["Si", 0.6667, 1.0, 0.4895], ["Si", 0.8333, 0.3333, 0.4895], ["Si", 0.0, 0.6667, 0.4895], ["Si", 0.0, 0.1667, 0.4895], ["C", 0.1667, 0.6667, 0.4757], ["C", 0.3333, 0.0, 0.4757], ["C", 0.1667, 0.1667, 0.4757], ["C", 0.3333, 0.5, 0.4757], ["C", 0.5, 0.8333, 0.4757], ["C", 0.5, 0.3333, 0.4757], ["C", 0.6667, 0.6667, 0.4757], ["C", 0.8333, 0.0, 0.4757], ["C", 0.6667, 0.1667, 0.4757], ["C", 0.8333, 0.5, 0.4757], ["C", 0.0, 0.8333, 0.4757], ["C", 0.0, 0.3333, 0.4757], ["Si", 0.1667, 0.6667, 0.4344], ["Si", 0.3333, 0.0, 0.4344], ["Si", 0.1667, 0.1667, 0.4344], ["Si", 0.3333, 0.5, 0.4344], ["Si", 0.5, 0.8333, 0.4344], ["Si", 0.5, 0.3333, 0.4344], ["Si", 0.6667, 0.6667, 0.4344], ["Si", 0.8333, 0.0, 0.4344], ["Si", 0.6667, 0.1667, 0.4344], ["Si", 0.8333, 0.5, 0.4344], ["Si", 0.0, 0.8333, 0.4344], ["Si", 0.0, 0.3333, 0.4344], ["C", 1.0, 0.5, 0.4207], ["C", 0.1667, 0.8333, 0.4207], ["C", 0.0, 0.0, 0.4207], ["C", 0.1667, 0.3333, 0.4207], ["C", 0.3333, 0.6667, 0.4207], ["C", 0.3333, 0.1667, 0.4207], ["C", 0.5, 0.5, 0.4207], ["C", 0.6667, 0.8333, 0.4207], ["C", 0.5, 1.0, 0.4207], ["C", 0.6667, 0.3333, 0.4207], ["C", 0.8333, 0.6667, 0.4207], ["C", 0.8333, 0.1667, 0.4207], ["Si", 1.0, 0.5, 0.3793], ["Si", 0.1667, 0.8333, 0.3793], ["Si", 0.0, 0.0, 0.3793], ["Si", 0.1667, 0.3333, 0.3793], ["Si", 0.3333, 0.6667, 0.3793], ["Si", 0.3333, 0.1667, 0.3793], ["Si", 0.5, 0.5, 0.3793], ["Si", 0.6667, 0.8333, 0.3793], ["Si", 0.5, 1.0, 0.3793], ["Si", 0.6667, 0.3333, 0.3793], ["Si", 0.8333, 0.6667, 0.3793], ["Si", 0.8333, 0.1667, 0.3793], ["C", 0.1667, 0.6667, 0.3655], ["C", 0.3333, 0.0, 0.3655], ["C", 0.1667, 0.1667, 0.3655], ["C", 0.3333, 0.5, 0.3655], ["C", 0.5, 0.8333, 0.3655], ["C", 0.5, 0.3333, 0.3655], ["C", 0.6667, 0.6667, 0.3655], ["C", 0.8333, 0.0, 0.3655], ["C", 0.6667, 0.1667, 0.3655], ["C", 0.8333, 0.5, 0.3655], ["C", 0.0, 0.8333, 0.3655], ["C", 0.0, 0.3333, 0.3655], ["H", 0.1667, 0.6667, 0.3421], ["H", 0.3333, 0.0, 0.3421], ["H", 0.1667, 0.1667, 0.3421], ["H", 0.3333, 0.5, 0.3421], ["H", 0.5, 0.8333, 0.3421], ["H", 0.5, 0.3333, 0.3421], ["H", 0.6667, 0.6667, 0.3421], ["H", 0.8333, 0.0, 0.3421], ["H", 0.6667, 0.1667, 0.3421], ["H", 0.8333, 0.5, 0.3421], ["H", 0.0, 0.8333, 0.3421], ["H", 0.0, 0.3333, 0.3421], ["Si", 0.9965, 0.4957, 0.9999], ["Si", 0.1663, 0.8365, 0.0001], ["Si", 0.0001, 0.9996, 0.0002], ["Si", 0.1684, 0.3342, 0.9994], ["Si", 0.3348, 0.6685, 0.0069], ["Si", 0.3277, 0.1622, 0.0006], ["Si", 0.5026, 0.5031, 0.9977], ["Si", 0.6696, 0.8382, 0.998], ["Si", 0.501, 0.0064, 0.9997], ["Si", 0.668, 0.3343, 0.9987], ["Si", 0.8328, 0.6663, 0.9978], ["Si", 0.8405, 0.1708, 0.0004], ["C", 0.1658, 0.6677, 0.0126], ["C", 0.3326, 0.0, 0.0143], ["C", 0.1657, 0.1669, 0.014], ["C", 0.3363, 0.5017, 0.0133], ["C", 0.5018, 0.8368, 0.0131], ["C", 0.4975, 0.3324, 0.0119], ["C", 0.667, 0.6691, 0.0122], ["C", 0.8347, 0.0004, 0.0134], ["C", 0.6705, 0.1698, 0.0136], ["C", 0.8326, 0.5009, 0.0134], ["C", 0.9986, 0.832, 0.0136], ["C", 0.0043, 0.3359, 0.0146], ["Si", 0.1658, 0.6668, 0.0555], ["Si", 0.3331, 0.0005, 0.0552], ["Si", 0.1659, 0.1663, 0.0551], ["Si", 0.3341, 0.4998, 0.0555], ["Si", 0.5011, 0.8343, 0.0554], ["Si", 0.4997, 0.3331, 0.0543], ["Si", 0.6672, 0.6671, 0.0541], ["Si", 0.8338, 0.9996, 0.0547], ["Si", 0.6677, 0.168, 0.0547], ["Si", 0.8326, 0.4996, 0.0545], ["Si", 0.9992, 0.8329, 0.0548], ["Si", 0.0002, 0.3332, 0.0552], ["C", 0.1667, 0.5, 0.0688], ["C", 0.3333, 0.8333, 0.0688], ["C", 0.1667, 1.0, 0.0688], ["C", 0.3333, 0.3333, 0.0688], ["C", 0.5, 0.6667, 0.0688], ["C", 0.5, 0.1667, 0.0688], ["C", 0.6667, 0.5, 0.0688], ["C", 0.8333, 0.8333, 0.0688], ["C", 0.6667, 1.0, 0.0688], ["C", 0.8333, 0.3333, 0.0688], ["C", 0.0, 0.6667, 0.0688], ["C", 0.0, 0.1667, 0.0688], ["Si", 0.1667, 0.5, 0.1102], ["Si", 0.3333, 0.8333, 0.1102], ["Si", 0.1667, 1.0, 0.1102], ["Si", 0.3333, 0.3333, 0.1102], ["Si", 0.5, 0.6667, 0.1102], ["Si", 0.5, 0.1667, 0.1102], ["Si", 0.6667, 0.5, 0.1102], ["Si", 0.8333, 0.8333, 0.1102], ["Si", 0.6667, 1.0, 0.1102], ["Si", 0.8333, 0.3333, 0.1102], ["Si", 0.0, 0.6667, 0.1102], ["Si", 0.0, 0.1667, 0.1102], ["C", 0.1667, 0.6667, 0.124], ["C", 0.3333, 0.0, 0.124], ["C", 0.1667, 0.1667, 0.124], ["C", 0.3333, 0.5, 0.124], ["C", 0.5, 0.8333, 0.124], ["C", 0.5, 0.3333, 0.124], ["C", 0.6667, 0.6667, 0.124], ["C", 0.8333, 0.0, 0.124], ["C", 0.6667, 0.1667, 0.124], ["C", 0.8333, 0.5, 0.124], ["C", 0.0, 0.8333, 0.124], ["C", 0.0, 0.3333, 0.124], ["Si", 0.1667, 0.6667, 0.1653], ["Si", 0.3333, 0.0, 0.1653], ["Si", 0.1667, 0.1667, 0.1653], ["Si", 0.3333, 0.5, 0.1653], ["Si", 0.5, 0.8333, 0.1653], ["Si", 0.5, 0.3333, 0.1653], ["Si", 0.6667, 0.6667, 0.1653], ["Si", 0.8333, 0.0, 0.1653], ["Si", 0.6667, 0.1667, 0.1653], ["Si", 0.8333, 0.5, 0.1653], ["Si", 0.0, 0.8333, 0.1653], ["Si", 0.0, 0.3333, 0.1653], ["C", 1.0, 0.5, 0.179], ["C", 0.1667, 0.8333, 0.179], ["C", 0.0, 0.0, 0.179], ["C", 0.1667, 0.3333, 0.179], ["C", 0.3333, 0.6667, 0.179], ["C", 0.3333, 0.1667, 0.179], ["C", 0.5, 0.5, 0.179], ["C", 0.6667, 0.8333, 0.179], ["C", 0.5, 1.0, 0.179], ["C", 0.6667, 0.3333, 0.179], ["C", 0.8333, 0.6667, 0.179], ["C", 0.8333, 0.1667, 0.179], ["Si", 1.0, 0.5, 0.2204], ["Si", 0.1667, 0.8333, 0.2204], ["Si", 0.0, 0.0, 0.2204], ["Si", 0.1667, 0.3333, 0.2204], ["Si", 0.3333, 0.6667, 0.2204], ["Si", 0.3333, 0.1667, 0.2204], ["Si", 0.5, 0.5, 0.2204], ["Si", 0.6667, 0.8333, 0.2204], ["Si", 0.5, 1.0, 0.2204], ["Si", 0.6667, 0.3333, 0.2204], ["Si", 0.8333, 0.6667, 0.2204], ["Si", 0.8333, 0.1667, 0.2204], ["C", 0.1667, 0.6667, 0.2342], ["C", 0.3333, 0.0, 0.2342], ["C", 0.1667, 0.1667, 0.2342], ["C", 0.3333, 0.5, 0.2342], ["C", 0.5, 0.8333, 0.2342], ["C", 0.5, 0.3333, 0.2342], ["C", 0.6667, 0.6667, 0.2342], ["C", 0.8333, 0.0, 0.2342], ["C", 0.6667, 0.1667, 0.2342], ["C", 0.8333, 0.5, 0.2342], ["C", 0.0, 0.8333, 0.2342], ["C", 0.0, 0.3333, 0.2342], ["H", 0.1667, 0.6667, 0.2576], ["H", 0.3333, 0.0, 0.2576], ["H", 0.1667, 0.1667, 0.2576], ["H", 0.3333, 0.5, 0.2576], ["H", 0.5, 0.8333, 0.2576], ["H", 0.5, 0.3333, 0.2576], ["H", 0.6667, 0.6667, 0.2576], ["H", 0.8333, 0.0, 0.2576], ["H", 0.6667, 0.1667, 0.2576], ["H", 0.8333, 0.5, 0.2576], ["H", 0.0, 0.8333, 0.2576], ["H", 0.0, 0.3333, 0.2576], ["Si", 0.1541, 0.9882, 0.9494], ["Si", 0.3089, 0.1227, 0.7384], ["O", 0.6483, 0.3442, 0.6348], ["O", 0.018, 0.9896, 0.6383], ["Dy", 0.0329, 0.3403, 0.9334], ["O", 0.4914, 0.4716, 0.6357], ["O", 0.4564, 0.8689, 0.8569], ["O", 0.4977, 0.7485, 0.7958], ["Dy", 0.8541, 0.506, 0.9307], ["Dy", 0.1593, 0.6597, 0.6637], ["Si", 0.0719, 0.5886, 0.8748], ["O", 0.7176, 0.9886, 0.8878], ["Si", 0.2924, 0.7422, 0.7199], ["Dy", 0.2742, 0.6591, 0.784], ["Dy", 0.975, 0.4135, 0.7316], ["O", 0.6469, 0.3125, 0.7574], ["O", 0.9579, 0.4823, 0.6878], ["O", 0.6539, 0.4902, 0.9095], ["Si", 0.4959, 0.3275, 0.6489], ["O", 0.7044, 0.1486, 0.8318], ["O", 0.3533, 0.1808, 0.6359], ["O", 0.6703, 0.8533, 0.9624], ["O", 0.5204, 0.7203, 0.8997], ["O", 0.5152, 0.4135, 0.8465], ["Dy", 0.6603, 0.0438, 0.6727], ["O", 0.9889, 0.1925, 0.8979], ["O", 0.9068, 0.4235, 0.7817], ["O", 0.7046, 0.498, 0.8002], ["O", 0.1492, 0.9849, 0.9144], ["O", 0.5034, 0.017, 0.9651], ["O", 0.6647, 0.3397, 0.9629], ["O", 0.9767, 0.2353, 0.7563], ["Dy", 0.9638, 0.9875, 0.884], ["O", 0.9916, 0.4952, 0.6342], ["O", 0.8966, 0.4945, 0.866], ["O", 0.6128, 0.848, 0.696], ["O", 0.5012, 0.0046, 0.6377], ["O", 0.5025, 0.5029, 0.9618], ["O", 0.0101, 0.2761, 0.8342], ["Dy", 0.5766, 0.4591, 0.7282], ["Si", 0.1779, 0.3971, 0.8402], ["Dy", 0.5287, 0.5588, 0.8036], ["Dy", 0.5303, 0.9502, 0.8131], ["O", 0.4742, 0.9478, 0.908], ["O", 0.1648, 0.5243, 0.858], ["O", 0.6638, 0.6178, 0.6899], ["Si", 0.7795, 0.4594, 0.7748], ["O", 0.0671, 0.5457, 0.9092], ["O", 0.3061, 0.6354, 0.696], ["O", 0.3306, 0.658, 0.6358], ["Si", 0.3748, 0.2706, 0.8593], ["O", 0.1452, 0.6489, 0.7412], ["O", 0.3998, 0.2206, 0.8917], ["Dy", 0.1673, 0.9531, 0.8082], ["O", 0.1634, 0.853, 0.9641], ["O", 0.1898, 0.008, 0.7617], ["O", 0.8271, 0.5617, 0.7445], ["Dy", 0.8656, 0.1958, 0.7962], ["O", 0.2615, 0.8461, 0.6984], ["Dy", 0.0324, 0.1385, 0.7231], ["Dy", 0.0036, 0.3083, 0.6632], ["O", 0.6413, 0.0644, 0.7673], ["O", 0.3166, 0.1129, 0.8421], ["O", 0.8688, 0.8935, 0.7283], ["O", 0.2052, 0.082, 0.7092], ["O", 0.7215, 0.7241, 0.8297], ["O", 0.4391, 0.0854, 0.7344], ["Dy", 0.8025, 0.5348, 0.6697], ["O", 0.659, 0.8251, 0.6383], ["O", 0.7939, 0.9515, 0.7947], ["O", 0.1728, 0.3352, 0.6354], ["O", 0.7904, 0.2806, 0.9155], ["O", 0.5221, 0.3332, 0.683], ["Dy", 0.3153, 0.9644, 0.8817], ["O", 0.8294, 0.6746, 0.635], ["O", 0.1023, 0.3472, 0.7054], ["O", 0.9452, 0.8112, 0.7898], ["Dy", 0.6642, 0.6921, 0.9294], ["O", 0.8135, 0.1682, 0.6356], ["Si", 0.5402, 0.8677, 0.8863], ["O", 0.8288, 0.7633, 0.8946], ["Dy", 0.828, 0.8547, 0.6756], ["O", 0.1833, 0.3414, 0.9645], ["O", 0.9927, 0.4892, 0.9648], ["O", 0.8277, 0.6617, 0.9622], ["Dy", 0.7381, 0.5744, 0.8627], ["O", 0.2755, 0.4722, 0.8111], ["Dy", 0.6758, 0.0597, 0.9358], ["Si", 0.6096, 0.1558, 0.7427], ["O", 0.9817, 0.9563, 0.8365], ["O", 0.7077, 0.188, 0.7136], ["Dy", 0.486, 0.3196, 0.935], ["O", 0.018, 0.9968, 0.9639], ["O", 0.2917, 0.8478, 0.8036], ["O", 0.8604, 0.1772, 0.9653], ["O", 0.5712, 0.6125, 0.7565], ["Dy", 0.6457, 0.8401, 0.7486], ["Dy", 0.9968, 0.7955, 0.7376], ["Dy", 0.1868, 0.9784, 0.6671], ["O", 0.3024, 0.1367, 0.9634], ["Dy", 0.8383, 0.2373, 0.87], ["O", 0.8904, 0.0859, 0.6839], ["Dy", 0.4859, 0.6526, 0.6692], ["Si", 0.8541, 0.8585, 0.812], ["O", 0.4146, 0.7941, 0.7446], ["O", 0.9847, 0.7765, 0.6868], ["O", 0.2459, 0.3131, 0.8591], ["O", 0.3681, 0.2891, 0.7461], ["O", 0.134, 0.759, 0.8685], ["O", 0.1743, 0.8271, 0.6342]]}, "definitions": "The barrier for holes is the channel's valence edge less the insulator's, and that for electrons is the insulator's conduction edge less the channel's. By our own rule, the glass's valence edge passes over one filled level for every 20 anions, which in oxides usually puts it 0.2 to 0.7 eV under the highest, and with nitrogen can put it further. Its conduction edge passes over up to as many empty levels that are spread over fewer than ten atoms.", "run_times": ["r²SCAN and HSE06 on the channel's crystal in our DFT code (8 atoms): 8 s on 16 vCPUs (Intel Xeon).", "melt, quench and vibrations of the glass with PET-MAD, 6 runs (106 atoms): 1,782 to 1,989 s each on 4 vCPUs (AMD EPYC).", "r²SCAN relaxation of the glass in our DFT code, 6 runs (106 atoms): 130 to 614 s each on 16 vCPUs (AMD EPYC, Intel Xeon).", "levels of the glass in our DFT code, once with HSE06 and twice with dielectric-dependent PBE0, 6 runs (106 atoms): 234 to 644 s each on 16 vCPUs (AMD EPYC, Intel Xeon).", "melt and quench of the insulator on the channel with PET-MAD, 10 runs (278 atoms): 662 to 10,137 s each on 16 vCPUs (AMD EPYC, Intel Xeon).", "r²SCAN relaxation of the stack in our DFT code, 10 runs (374 atoms): 207 to 445 s each on 16 vCPUs (AMD EPYC, Intel Xeon)."]}